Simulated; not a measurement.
{"formula": "FrAm(SeO4)2", "space_group": "P-1", "property": "relaxed structure and formation energy", "method": {"name": "r²SCAN", "program": "dft", "known_error": "On compounds of Pa to Cm in our tests, with or without rVV10, it missed over 50 measured formation enthalpies by 0.07 to 0.08 eV per atom and 147 volumes by 2.2% on average."}, "notes": ["DFT took every step of the relaxation. No distortion of lower symmetry was looked for, except any that an order of spins or orbitals brings, so the crystal may be unstable against one.", "The values with spin–orbit coupling rest on a further run, with no atom moved and the spins started along c. All the others leave it out. With Pa to Cm we haven't tested the coupling's effect on the formation energy against measurement, and it can differ much between functionals and between programs.", "The hull is built from a list of measured and predicted phases of these elements, in the same method. Most of those were relaxed by a learned potential and then loosely by DFT, which in a few left the potential's cell as it was.", "The density takes Am's mass number as 243.", "A label such as O1 counts that element's sites, in the structure's order.", "Nearly all the compounds of Am and Fr from which the hull is built are copies of like elements' compounds, so a missing competing phase is likelier than usual.", "A partly filled 5f shell has several states in r²SCAN, and a calculation can end in one that is up to 0.1 eV per atom above the lowest, with another gap and another ranking of the magnetic orders. An order of the 5f electrons can distort a crystal far more here than it really does: in our tests it strained a cubic one by 3.5%. In our tests against measurement, r²SCAN bound trivalent americium too weakly, by about 0.8 eV for each Am atom, and tetravalent by 0.4. So it can make americium divalent where it really isn't.", "The moments on americium are the spins alone, without the orbital moment. In trivalent americium, the usual kind, the orbital moment cancels the spin, so americium may really have no moment.", "Francium and americium have no stable isotopes, so this crystal is radioactive.", "Its two gaps alone don't show whether spin–orbit coupling has inverted the bands.", "With spin–orbit coupling a gap in r²SCAN is usually too narrow, unless the bands are inverted, so it needn't be nearer the real one than the gap without.", "r²SCAN can choose the wrong magnetic order, or give one to a crystal that really has none."], "caution": "Some of these results are doubtful; see the notes after them.", "values": {"formation_energy_eV_per_atom": -1.534, "energy_above_hull_meV_per_atom": 0, "band_gap_eV": 0.72, "gap_is_direct": true, "least_direct_gap_eV": 0.72, "density_g_per_cm3": 5.12, "volume_Å3_per_atom": 20.34, "magnetic_order": "ferromagnetic", "kind_of_order_is_decided_in_this_method": false, "net_moment_μB_per_formula_unit": 6.0, "formation_energy_with_spin_orbit_eV_per_atom": -1.542, "band_gap_with_spin_orbit_eV": 0.5, "dimensions_of_bonding": 3, "is_polar": false, "nearest_neighbours_Å": {"Se–O": 1.62, "Am–O": 2.33, "Fr–O": 3.3}, "neighbours": {"Fr": "12 O at 3.30 to 3.74 Å", "Am": "6 O (2 at 2.33 and 4 at 2.35 Å) [AmO₆ octahedron, angles 84 to 96°]", "Se": "4 O (1 at 1.62, 2 at 1.65 and 1 at 1.66 Å) [SeO₄ tetrahedron]", "O1, O2 and O4": "1 Se at 1.65 to 1.66 Å, 1 Am at 2.33 to 2.35 Å and 1 Fr at 3.65 to 3.74 Å", "O3": "1 Se at 1.62 Å and 3 Fr (1 at 3.30, 1 at 3.35 and 1 at 3.36 Å)"}, "shortest_distances_of_other_pairs_Å": {"Fr–Se": 4.1}, "lowest_mixture_of_other_formulas": [{"formula": "Fr2Se2O7", "space_group": "C2/c", "share_of_atoms": 0.458, "formation_energy_eV_per_atom": -1.182, "structure_is_by_analogy": true}, {"formula": "Am(SeO3)(SeO4)", "space_group": "P2_1/c", "share_of_atoms": 0.417, "formation_energy_eV_per_atom": -1.401, "structure_is_by_analogy": true}, {"formula": "AmO2", "space_group": "Fm-3m", "share_of_atoms": 0.125, "formation_energy_eV_per_atom": -3.092}], "energy_above_that_mixture_meV_per_atom": -22}, "structure": {"cell": {"a": 5.425, "b": 5.494, "c": 9.282, "alpha": 90.13, "beta": 90.35, "gamma": 118.06}, "sites": [["Fr", "1a", 0, 0, 0], ["Am", "1b", 0, 0, 0.5], ["Se", "2i", 0.3449, 0.6618, 0.2814], ["O", "2i", 0.0991, 0.3659, 0.3445], ["O", "2i", 0.2986, 0.9158, 0.3494], ["O", "2i", 0.3343, 0.6625, 0.1072], ["O", "2i", 0.3477, 0.2959, 0.6612]], "relaxed_in": "r²SCAN", "before_relaxation": {"source": "a guess, made by putting other elements into another crystal's structure, with its cell estimated from like compounds, by learned potentials and a fit to DFT's volumes", "space_group": "P-3", "cell": {"a": 5.628, "c": 9.171}, "sites": [["Fr", "1a", 0, 0, 0], ["Am", "1b", 0, 0, 0.5], ["Se", "2d", "1/3", "2/3", 0.2803], ["O", "2d", "1/3", "2/3", 0.1012], ["O", "6g", 0.0943, 0.3602, 0.3442]]}}, "notes_on_the_results": {"notes": ["The crystal's relaxation began in space group P-3 with 12 atoms in the primitive cell, and didn't keep that symmetry.", "Through its 6 O, Am shares corners with 6 Se. Through its 4 O, Se shares corners with 3 Am. That count leaves out Fr.", "The formation energy is relative to bcc Fr (a calculated form, as the solid has never been made), distorted double hcp Am (antiferromagnetic in r²SCAN, unlike the real metal), trigonal Se and O₂ molecules.", "No other structure of this formula was found to lie lower.", "The magnetic order is undecided, since the lowest states are too close to rank with confidence.", "The starting structure's symmetry leaves electrons in a partly filled degenerate level, so strains that split it were tried too, and led to this state.", "Spin–orbit coupling, which the search of orders leaves out, splits an f shell's levels by itself, so the real crystal may gain nothing by distorting.", "The band gap is direct, at the zone-boundary point k = (0.5, 0, −0.5). Both edges of the gap belong to the majority spin. The valence bands are as high at the zone-boundary point k = (0.5, 0, 0), to within 0.01 eV. r²SCAN puts the filled 5f levels of americium too high and the empty ones too low, so the real gap may be much wider than r²SCAN's, as it was by 1.5 to 2 eV in our tests of three dioxides. Here k is in the reciprocal axes of the conventional cell."]}, "run_times": {"relaxation_and_ground_state": ["r²SCAN single point, 4 runs (12 atoms, spin-polarised): from 41 s (48 k-points) to 65 s (96 k-points, light settings) on 4 vCPUs (Intel Xeon), summing to 3.4 min.", "r²SCAN single point, 17 runs (spin-polarised): from 17 s (12 atoms, 60 k-points, light settings) to 8.1 min (24 atoms, 48 k-points, light settings) on 16 vCPUs (Intel Xeon), summing to 34 min.", "r²SCAN relaxation, 2 runs (12 atoms, spin-polarised): 2.0 min (196 k-points, 10 steps) and 6.9 min (96 k-points, 12 steps) on 16 vCPUs (Intel Xeon).", "r²SCAN relaxation (24 atoms, 48 k-points, spin-polarised, 16 steps): 38 min on 32 vCPUs (Intel Xeon).", "r²SCAN relaxation, with its SCF unconverged (24 atoms, 48 k-points, spin-polarised): 5.8 min on 16 vCPUs (Intel Xeon).", "r²SCAN single point with band energies, 3 runs (12 atoms, spin-polarised): from 44 s (60 k-points, bands at 17 k-points) to 2.6 min (168 k-points, bands at 275 k-points) on 16 vCPUs (Intel Xeon), summing to 5.2 min.", "r²SCAN+SOC single point with band energies, 2 runs (12 atoms, 60 k-points): 14 min (bands at 17 k-points) and 18 min (with a search for the band edges over many further k-points) on 16 vCPUs (Intel Xeon).", "Together these used 43 vCPU-hours."]}}